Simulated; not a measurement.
{"formula": "KHgScF6", "space_group": "P-31c", "property": "spin–orbit splittings at the band edges", "method": {"name": "r²SCAN with spin–orbit coupling", "program": "dft", "known_error": "In our tests on 11 semiconductors with no atom heavier than tellurium, r²SCAN's split-off energies were typically 5% under the measured ones (in Carrier and Wei, arXiv:cond-mat/0403409), while its gaps are usually too narrow, and its spin splittings have had only one test against measurement (Sakano et al., arXiv:1205.3005)."}, "notes": ["The bands, and so the gap, were made self-consistent with spin–orbit coupling, with no atom moved.", "The crystal has an inversion, which with time reversal keeps every level twofold, so no band's spins are split.", "The remaining notes are on the crystal's structure and ground state.", "The gap of a halide in r²SCAN is typically 25 to 35% too narrow, by our tests.", "With spin–orbit coupling a gap in r²SCAN is usually too narrow, so it needn't be nearer the real one than the gap without."], "structure": {"cell": {"a": 5.888, "c": 10.543}, "sites": [["K", "2b", 0, 0, 0], ["Hg", "2c", "1/3", "2/3", 0.25], ["Sc", "2d", "2/3", "1/3", 0.25], ["F", "12i", 0.0361, 0.3897, 0.6446]], "relaxed_in": "r²SCAN", "starting_structure": "a calculated one from the Alexandria database"}, "values": {"r²SCAN_gap_without_the_coupling_eV": 3.98, "r²SCAN_gap_with_the_coupling_eV": 3.83, "valence_top_at": "Γ", "conduction_bottom_at": "Γ", "valence_spin_splitting_meV": 0, "valence_spin_splitting_coefficient_α_eV_Å": 0, "conduction_spin_splitting_meV": 0, "conduction_spin_splitting_coefficient_α_eV_Å": 0}, "ground_state": {"method": "r²SCAN", "program": "dft", "energy_above_hull_meV_per_atom": 54, "magnetic_order": "none"}, "notes_on_the_results": {"notes": ["Without the coupling, neither edge is a threefold level that lies clear of the other bands, so no split-off energy is given."]}, "run_times": {"this_property": ["r²SCAN+SOC single point with band energies (18 atoms, 48 k-points, with a search for the band edges over many further k-points): 12 s on 16 vCPUs (Intel Xeon)."]}}